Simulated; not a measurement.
{"material": "amorphous SiO₂/largely crystalline HfO₂ with an oxide layer of 75% Sc and 25% V", "family": "dipole layers between amorphous silica and largely crystalline hafnia", "design": {"dopant": "V", "codopant": "Sc", "share": 75}, "added_cations_1e14_per_cm2": {"Sc": 5.44, "V": 1.81}, "method": "Learned potentials made this structure. NEP89 quenched the two films, and PET-MAD relaxed them, and then, with every mass set to 25 u, melted the middle of the stack at 5000 K, held it at 3200 K for 4.5 ps, cooled it to 1400 K in 9 ps and then to 100 K, and relaxed it. r²SCAN at 500 eV (PAW, Γ point, dipole correction) then relaxed it for up to 12 steps, towards 0.12 eV/Å. Atoms tagged 0 stayed where the potentials put them, and those tagged 2 moved as one body. The undoped stacks' and crystalline oxides' values were calculated beforehand in the DFT code, with the same PAW files. A threshold shift is the vacuum step of a blank, which is the same stack with a layer of HfO₂, less this stack's.", "check_against_measurements": "This method missed its check: for six elements, differences between mean shifts were 0.32 V off, where 0.25 was allowed and predicting no change gives 0.44. That supports a large change's direction, and not its size. The other quantities are unchecked. Measured with Sc alone, in other stacks: −0.05 V for a whole film of its oxide, with fixed charge taken out (Adachi et al., ECS Transactions 11(4), 157, 2007). No measured shift was compared for V.", "limits": "There is no silicon channel, gate metal or fixed charge, and the layer was put at the interface by hand. The potentials have no explicit long-range electrostatics. PET-MAD's energies favour large dipoles more than r²SCAN's do, so it probably exaggerates differences between layers. The slab's free faces can set its gap. The melt's height is fixed by an assumed volume for each oxide, which the added thickness mostly repeats.", "note": "This is one small glass. Its step scatters from glass to glass by 0.6 to 1.2 V, depending on the layer, so only the mean of many is a prediction. A state's shares are as the DFT code divides it among the atoms, and another division would give other shares.", "zero_of_the_shifts": "The blank only adds HfO₂ to HfO₂, which should shift nothing, yet its vacuum step lies 0.26 ± 0.05 V from that of the stack with no layer, for an unknown cause. So the zero of these shifts is unsure by about that much, and those from the blank were mostly more negative than the measured ones. This layer's mean shift is negative from the blank and positive from the stack with no layer, so the calculation doesn't show which way it moves a threshold.", "threshold_shift_of_all_cells_V": {"mean": -0.195, "standard_error": 0.083, "cells": 126, "mean_from_the_stack_with_no_layer": 0.074}, "r2SCAN": {"vacuum_step_hafnia_less_silica_eV": -2.365, "slab_gap_eV": 1.745, "highest_filled_state_shares": {"O": 0.93, "Si": 0.0, "Hf": 0.05, "Sc": 0.02, "V": 0.0}, "lowest_empty_state_shares": {"O": 0.23, "Si": 0.0, "Hf": 0.03, "Sc": 0.01, "V": 0.73}, "threshold_shift_V": 1.631, "largest_force_left_eV_per_angstrom": 0.055, "dopants": {"Sc": {"effective_coordination_number": 4.55, "oxygen_bond_angstrom": 2.051, "share_of_its_oxygens_on_Si": 0.44, "share_of_its_oxygens_on_Hf": 0.52}, "V": {"effective_coordination_number": 3.64, "oxygen_bond_angstrom": 1.719, "share_of_its_oxygens_on_Si": 0.12, "share_of_its_oxygens_on_Hf": 0.5}}, "Si_O_Si_bridges": 42, "oxygens_on_one_Si": 12, "O_O_bonds": 0}, "structure_from_the_learned_potentials": {"cell_angstrom": [10.5, 10.5, 29.0], "elements": "O O Si O O O O O O O Si O O O Si Si O O Si Si O O Si Si O O Si O Si Si O Si Si Si Si Si O Si Si O Si O Si O O O O O Si O O O O O O Si O O O O O O O Si O O Si O O O O O O Hf Hf Hf O O O Hf O O O O O Hf O O O Hf Hf Hf O O O Hf O O O O O Hf O O O O O O O Hf O O O O Hf O Hf O O Hf Hf O O O Hf O O O O O Hf O Hf Hf Hf Hf O Hf O O O Hf O Hf Sc O V Sc O O O O Sc O V Sc Sc O O O O O O O Sc O", "tags": "1010001011010010111101101000001110001111111110101111000010000010000101112211222121112211111212222121121221212212111112122111222222211112111222211111111111111111111111", "positions_angstrom": [[8.441, 9.178, 10.062], [10.096, 2.97, 6.208], [7.998, 0.196, 10.599], [10.276, 7.886, 8.332], [8.275, 9.634, 7.688], [0.673, 5.413, 7.45], [6.872, 3.74, 13.691], [6.567, 9.819, 5.543], [1.213, 6.219, 9.854], [10.404, 3.021, 11.234], [7.968, 6.648, 6.557], [0.521, 9.426, 12.853], [10.433, 0.871, 7.753], [6.603, 4.826, 8.549], [7.184, 7.111, 12.243], [10.237, 1.318, 6.198], [1.457, 2.811, 13.521], [6.4, 0.399, 10.799], [5.413, 3.937, 12.972], [2.216, 5.496, 10.903], [8.426, 7.992, 5.702], [3.306, 1.505, 11.026], [8.128, 0.566, 13.626], [3.906, 7.888, 8.107], [3.359, 6.624, 11.29], [9.047, 0.356, 5.574], [1.273, 0.52, 8.584], [5.052, 3.951, 6.728], [8.095, 9.594, 6.075], [8.754, 8.41, 8.64], [5.633, 4.26, 11.337], [4.259, 7.988, 11.129], [3.083, 2.578, 9.811], [2.573, 0.771, 6.044], [4.541, 2.48, 7.179], [5.128, 10.182, 6.208], [8.614, 0.408, 12.105], [8.325, 3.528, 14.409], [9.658, 8.7, 13.488], [4.586, 2.488, 13.223], [6.804, 4.78, 10.255], [5.699, 7.92, 11.949], [0.409, 3.749, 12.654], [2.871, 4.13, 10.282], [1.31, 5.056, 12.192], [2.347, 10.496, 7.48], [8.342, 3.982, 15.985], [4.578, 6.407, 7.958], [9.262, 2.928, 10.035], [8.771, 1.39, 9.798], [7.312, 6.221, 10.871], [7.974, 3.73, 10.564], [7.896, 7.128, 8.126], [5.435, 1.147, 6.89], [3.135, 2.264, 6.382], [9.962, 4.317, 7.171], [8.614, 7.927, 12.495], [4.354, 2.448, 8.785], [2.32, 7.533, 7.869], [6.473, 6.124, 6.2], [8.878, 5.3, 6.447], [1.109, 0.936, 5.363], [4.386, 8.324, 9.563], [0.96, 6.769, 8.344], [9.624, 3.639, 8.617], [4.681, 8.892, 7.094], [5.628, 5.337, 7.351], [1.755, 2.034, 9.059], [3.78, 10.468, 5.284], [0.013, 7.935, 14.641], [9.552, 4.13, 13.495], [1.143, 10.09, 9.86], [5.682, 5.594, 21.705], [6.936, 2.092, 23.286], [8.572, 4.036, 17.995], [5.642, 2.022, 19.609], [8.405, 5.596, 21.892], [5.682, 2.093, 21.704], [5.644, 0.343, 23.661], [3.285, 7.2, 17.721], [5.643, 7.349, 23.661], [1.975, 5.522, 17.713], [3.143, 3.403, 16.007], [1.77, 10.461, 19.107], [0.39, 3.845, 23.653], [9.521, 7.345, 22.179], [2.802, 0.234, 13.49], [1.746, 2.184, 17.978], [6.85, 3.534, 18.969], [3.011, 0.511, 17.644], [0.536, 9.026, 19.616], [6.939, 9.091, 23.286], [6.871, 0.433, 19.39], [3.157, 2.095, 21.9], [5.685, 9.09, 21.703], [9.519, 3.844, 22.178], [0.39, 0.344, 23.654], [8.577, 7.264, 16.66], [8.406, 9.094, 21.892], [4.509, 3.793, 20.096], [9.721, 7.269, 20.007], [4.269, 7.347, 22.191], [4.13, 9.168, 18.021], [8.086, 7.343, 23.709], [2.831, 3.845, 23.713], [4.843, 7.316, 19.961], [5.643, 3.847, 23.661], [9.729, 3.888, 19.93], [8.084, 3.845, 23.705], [1.681, 9.093, 23.286], [9.81, 0.359, 20.042], [0.389, 7.344, 23.654], [4.548, 0.795, 15.79], [7.166, 0.283, 16.623], [5.769, 5.413, 19.591], [1.818, 7.433, 19.393], [0.408, 2.154, 19.491], [0.432, 5.589, 21.697], [4.457, 5.428, 18.167], [1.683, 5.592, 23.285], [6.938, 5.595, 23.286], [4.058, 6.524, 15.984], [4.429, 0.346, 20.127], [8.804, 9.796, 14.36], [9.52, 0.345, 22.18], [3.154, 9.097, 21.9], [2.83, 0.345, 23.716], [3.155, 5.596, 21.899], [0.429, 2.092, 21.698], [8.086, 0.343, 23.708], [4.27, 0.345, 22.192], [1.769, 3.902, 19.752], [0.714, 5.634, 19.515], [1.858, 9.096, 14.648], [5.517, 9.229, 19.542], [4.271, 3.847, 22.189], [2.06, 0.369, 15.885], [2.95, 1.91, 14.554], [3.187, 7.934, 13.946], [0.431, 9.09, 21.698], [8.402, 2.094, 21.892], [1.683, 2.094, 23.285], [2.829, 7.345, 23.714], [3.088, 3.782, 18.168], [2.887, 5.153, 15.043], [7.21, 8.488, 18.64], [5.983, 10.429, 15.476], [0.287, 6.638, 16.221], [6.476, 0.406, 13.751], [9.936, 5.62, 17.935], [7.556, 5.903, 18.773], [9.71, 9.01, 18.116], [5.016, 7.129, 14.324], [6.813, 6.491, 13.657], [8.512, 7.417, 18.27], [4.878, 0.633, 12.012], [1.898, 10.402, 11.636], [1.018, 5.398, 15.068], [5.698, 8.804, 15.403], [3.659, 9.406, 11.628], [9.344, 2.104, 18.106], [4.453, 5.067, 13.653], [8.584, 1.908, 14.36], [1.853, 8.063, 16.527], [8.494, 0.201, 18.256], [4.323, 2.048, 18.113]]}, "structure_after_r2SCAN": {"cell_angstrom": [10.5, 10.5, 29.0], "elements": "O O Si O O O O O O O Si O O O Si Si O O Si Si O O Si Si O O Si O Si Si O Si Si Si Si Si O Si Si O Si O Si O O O O O Si O O O O O O Si O O O O O O O Si O O Si O O O O O O Hf Hf Hf O O O Hf O O O O O Hf O O O Hf Hf Hf O O O Hf O O O O O Hf O O O O O O O Hf O O O O Hf O Hf O O Hf Hf O O O Hf O O O O O Hf O Hf Hf Hf Hf O Hf O O O Hf O Hf Sc O V Sc O O O O Sc O V Sc Sc O O O O O O O Sc O", "tags": "1010001011010010111101101000001110001111111110101111000010000010000101112211222121112211111212222121121221212212111112122111222222211112111222211111111111111111111111", "positions_angstrom": [[8.429, 9.159, 10.05], [10.096, 2.97, 6.208], [7.963, 0.18, 10.512], [10.276, 7.886, 8.332], [8.275, 9.634, 7.688], [0.673, 5.413, 7.45], [6.809, 3.631, 13.512], [6.567, 9.819, 5.543], [1.169, 6.212, 9.859], [10.393, 2.966, 11.148], [7.968, 6.648, 6.557], [0.454, 9.368, 12.74], [10.433, 0.871, 7.753], [6.603, 4.826, 8.549], [7.126, 7.042, 12.21], [10.237, 1.318, 6.198], [1.378, 2.706, 13.393], [6.364, 0.353, 10.692], [5.345, 3.83, 12.828], [2.189, 5.463, 10.863], [8.426, 7.992, 5.702], [3.262, 1.471, 10.975], [8.089, 0.508, 13.518], [3.906, 7.888, 8.107], [3.342, 6.577, 11.227], [9.047, 0.356, 5.574], [1.273, 0.52, 8.584], [5.052, 3.951, 6.728], [8.095, 9.594, 6.075], [8.754, 8.41, 8.64], [5.563, 4.135, 11.208], [4.222, 7.948, 11.102], [3.066, 2.565, 9.779], [2.573, 0.771, 6.044], [4.541, 2.48, 7.179], [5.128, 10.182, 6.208], [8.592, 0.403, 12.008], [8.249, 3.452, 14.239], [9.595, 8.643, 13.36], [4.512, 2.406, 13.125], [6.769, 4.718, 10.216], [5.633, 7.855, 11.972], [0.36, 3.69, 12.563], [2.843, 4.112, 10.239], [1.315, 4.994, 12.171], [2.347, 10.496, 7.48], [8.211, 3.914, 15.798], [4.578, 6.407, 7.958], [9.223, 2.896, 9.988], [8.716, 1.375, 9.707], [7.215, 6.161, 10.847], [7.956, 3.698, 10.556], [7.896, 7.128, 8.126], [5.435, 1.147, 6.89], [3.135, 2.264, 6.382], [9.962, 4.317, 7.171], [8.538, 7.879, 12.392], [4.354, 2.448, 8.785], [2.32, 7.533, 7.869], [6.473, 6.124, 6.2], [8.878, 5.3, 6.447], [1.109, 0.936, 5.363], [4.428, 8.301, 9.553], [0.96, 6.769, 8.344], [9.624, 3.639, 8.617], [4.681, 8.892, 7.094], [5.628, 5.337, 7.351], [1.738, 2.035, 9.035], [3.78, 10.468, 5.284], [-0.07, 7.824, 14.476], [9.478, 4.067, 13.35], [1.104, 10.054, 9.82], [5.449, 5.382, 21.391], [6.703, 1.88, 22.972], [8.412, 3.86, 17.784], [5.462, 1.822, 19.31], [8.172, 5.384, 21.577], [5.449, 1.881, 21.39], [5.411, 0.131, 23.347], [3.156, 7.001, 17.53], [5.41, 7.137, 23.346], [1.822, 5.376, 17.547], [3.022, 3.37, 15.773], [1.502, 10.39, 18.934], [0.157, 3.633, 23.339], [9.288, 7.132, 21.865], [2.732, 0.124, 13.402], [1.587, 2.019, 17.667], [6.67, 3.338, 18.718], [2.847, 0.326, 17.491], [0.337, 8.827, 19.316], [6.706, 8.879, 22.972], [6.673, 0.221, 19.118], [2.924, 1.883, 21.586], [5.452, 8.877, 21.389], [9.286, 3.632, 21.864], [0.157, 0.132, 23.339], [8.384, 7.058, 16.366], [8.173, 8.881, 21.578], [4.3, 3.585, 19.796], [9.498, 7.096, 19.716], [4.036, 7.135, 21.877], [3.952, 8.994, 17.757], [7.853, 7.13, 23.395], [2.598, 3.632, 23.399], [4.615, 7.105, 19.61], [5.41, 3.635, 23.347], [9.524, 3.693, 19.658], [7.851, 3.632, 23.391], [1.448, 8.881, 22.972], [9.558, 0.13, 19.749], [0.156, 7.132, 23.339], [4.437, 0.707, 15.564], [7.034, 0.237, 16.4], [5.595, 5.186, 19.285], [1.622, 7.266, 19.196], [0.256, 1.919, 19.177], [0.2, 5.376, 21.383], [4.33, 5.189, 17.854], [1.45, 5.38, 22.971], [6.705, 5.382, 22.972], [3.908, 6.398, 15.784], [4.206, 0.153, 19.802], [8.75, 9.732, 14.251], [9.287, 0.133, 21.866], [2.921, 8.885, 21.586], [2.597, 0.133, 23.401], [2.922, 5.384, 21.585], [0.196, 1.88, 21.384], [7.853, 0.131, 23.394], [4.037, 0.133, 21.878], [1.552, 3.679, 19.479], [0.537, 5.437, 19.257], [1.78, 8.953, 14.5], [5.338, 9.033, 19.245], [4.038, 3.635, 21.875], [1.95, 0.203, 15.741], [2.876, 1.81, 14.42], [3.079, 7.769, 13.78], [0.198, 8.878, 21.384], [8.169, 1.882, 21.578], [1.45, 1.882, 22.971], [2.596, 7.132, 23.4], [2.91, 3.61, 17.886], [2.753, 5.095, 14.717], [7.017, 8.302, 18.328], [5.864, 10.347, 15.265], [0.134, 6.509, 16.027], [6.43, 0.331, 13.584], [9.765, 5.453, 17.687], [7.373, 5.712, 18.486], [9.544, 8.796, 17.789], [4.964, 7.016, 14.187], [6.8, 6.4, 13.621], [8.324, 7.226, 17.969], [4.848, 0.567, 11.894], [1.847, 10.387, 11.576], [0.883, 5.262, 14.912], [5.581, 8.719, 15.221], [3.625, 9.373, 11.564], [9.197, 1.91, 17.832], [4.416, 4.996, 13.469], [8.539, 1.841, 14.258], [1.718, 7.913, 16.372], [8.333, 0.004, 17.997], [4.156, 1.874, 17.827]]}, "run_times": ["melt and quench of 2 cells with the learned potential PET-MAD, 64 runs (166 atoms): 2,687 to 6,491 s each on 4 vCPUs (AMD EPYC, Intel Xeon).", "r²SCAN relaxation, 128 runs (166 atoms): 112 to 1,077 s each on 16 vCPUs (AMD EPYC, Intel Xeon).", "HSE06 single point, 4 runs (166 atoms): 555 to 1,062 s each on 16 vCPUs (AMD EPYC, Intel Xeon)."]}